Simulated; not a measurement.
{"formula": "PbY2CdO6", "space_group": "R3", "property": "electric field gradients and quadrupole couplings", "method": {"name": "r²SCAN", "program": "dft", "known_error": "In our tests on 74 crystals, 83 quadrupole couplings of various elements lay typically 10% from the measured ones, and within 25% four times in five, though small ones can be far off."}, "notes": ["The gradients are for atoms at rest. Vzz is the tensor's principal value of largest size. A coupling is the size of eQVzz/h, for the isotope's tabulated quadrupole moment Q (Stone, IAEA, INDC(NDS)-0833, 2021). A site's number counts its element's sites in the structure's order.", "Spin–orbit coupling is left out, which can move the gradients at and beside Pb. In our tests it moved some heavy elements' by next to nothing, and Bi's in Bi₂Se₃ by over half.", "We haven't compared a gradient at Pb with measurement, so the known error doesn't cover it.", "The remaining notes are on the crystal's structure and ground state.", "The gap of an oxide of Zn, Cd, In or tetravalent Sn in r²SCAN is often half the real one."], "structure": {"cell": {"a": 5.735, "c": 15.122}, "sites": [["Pb", "3a", 0, 0, 0], ["Y", "3a", 0, 0, 0.2118], ["Y", "3a", 0, 0, 0.7104], ["Cd", "3a", 0, 0, 0.4894], ["O", "9b", 0.0133, 0.3106, 0.6061], ["O", "9b", 0.0502, 0.6729, 0.7694]], "relaxed_in": "r²SCAN", "starting_structure": "a calculated one from the Alexandria database"}, "values": {"sites": {"Pb": {"Vzz_1e21_V_per_m2": 7.1, "asymmetry": 0.0}, "Y1": {"Vzz_1e21_V_per_m2": 3.08, "asymmetry": 0.0}, "Y2": {"Vzz_1e21_V_per_m2": 6.13, "asymmetry": 0.0}, "Cd": {"Vzz_1e21_V_per_m2": 6.71, "asymmetry": 0.0}, "O1": {"Vzz_1e21_V_per_m2": 8.88, "asymmetry": 0.11, "Vzz_axis": "towards a neighbouring Pb", "isotope": "17O", "quadrupole_coupling_size_MHz": 5.49, "highest_NQR_line_MHz": 1.64}, "O2": {"Vzz_1e21_V_per_m2": 6.26, "asymmetry": 0.38, "Vzz_axis": "at 86° to its shortest bond (to Y)", "isotope": "17O", "quadrupole_coupling_size_MHz": 3.88, "highest_NQR_line_MHz": 1.13}}}, "ground_state": {"method": "r²SCAN", "program": "dft", "energy_above_hull_meV_per_atom": 38, "magnetic_order": "none"}, "notes_on_the_results": {"notes": ["By Löwdin's projections, O1's p orbital along the axis of Vzz holds 1.54 electrons, and the two across it 1.76 each on average; O2's p orbital along the axis of Vzz holds 1.61 electrons, and the two across it 1.74 each on average. These counts move charge from anions to cations, so they compare only between sites with like neighbours, and to about 0.03 electron. In our tests such counts followed large changes of a gradient, but not always those of about 10%."]}, "run_times": {"this_property": ["r²SCAN single point with electric field gradients (10 atoms, 320 k-points): 26 s on 4 vCPUs (Intel Xeon).", "r²SCAN single point (10 atoms, 320 k-points): 31 s on 4 vCPUs (Intel Xeon).", "Together these used 3.8 vCPU-minutes."]}}